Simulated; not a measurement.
{"formula": "BaAl4O7", "space_group": "Pmn2_1", "property": "point defect", "of": {"defect": "N on O's site", "site": ["O", "4b", 0.2232, 0.8641, 0.3259]}, "method": {"name": "HSE06 supercell at one k-point, with the atoms held where r²SCAN left them after a search in PBEsol, and corrected for its size", "program": "VASP 6.6.1, with our DFT code for the band gap and the permittivities, and pydefect 0.10.1 for the correction"}, "notes": ["The remaining notes are on the crystal's structure and ground state.", "The gap in r²SCAN is typically 20 to 30% too narrow, by our tests."], "caution": "Some of these results are doubtful; see the notes after them.", "structure": {"cell": {"a": 12.823, "b": 5.151, "c": 4.902}, "sites": [["Ba", "2a", 0, 0.1774, 0], ["Al", "4b", 0.1188, 0.6794, 0.4802], ["Al", "4b", 0.2495, 0.1781, 0.4708], ["O", "2a", 0, 0.7966, 0.3668], ["O", "4b", 0.1324, 0.735, 0.8288], ["O", "4b", 0.1365, 0.3515, 0.4076], ["O", "4b", 0.2232, 0.8641, 0.3259]], "relaxed_in": "r²SCAN", "starting_structure": "a calculated one from the Alexandria database"}, "values": {"host_band_gap_eV": 6.06, "stable_charges": null, "transition_levels": [{"charges": "+3/+2", "above_valence_band_eV": 1.13, "below_conduction_band_eV": 4.93}, {"charges": "+2/0", "above_valence_band_eV": null, "below_conduction_band_eV": null}, {"charges": "0/-1", "above_valence_band_eV": 2.42, "below_conduction_band_eV": 3.64}]}, "ground_state": {"method": "r²SCAN", "program": "our DFT code", "energy_above_hull_meV_per_atom": 38, "magnetic_order": "none"}, "notes_on_the_results": {"notes": ["Charges from +3 to −1 were calculated, in a supercell of 96 atoms whose images lie 10.3 Å apart. There, at one mean-value k-point, away from Γ, VASP relaxed 18 defect structures with PBEsol, and then, with r²SCAN, the best at each charge that the defect held. A relaxation stops, often at its first step in the second functional, once it is predicted to gain under 4 meV more in the first or 8 meV in the second, and that gain is counted. One that runs out of steps may have up to 50 meV left. The size correction (after Kumagai and Oba) uses a static permittivity of 9.0 to 12.8 by axis. Of three sites it is on the one that is lowest at a charge of −1, by 0.71 and 0.82 eV in PBEsol. Its other charges were started only there, and on another site its levels may differ. Of the four sites that O has, only three were calculated.", "VASP then ran HSE06 on five of the defect's structures and on the perfect cell, with the atoms held. Those are the states that were stable in r²SCAN or might become so, and the hybrid hasn't tested any other charge. The valence-band top is the perfect cell's highest level, moved by r²SCAN's step from its k-point to the true top, and the gap of 6.1 eV is HSE06's by our DFT code.", "The study in r²SCAN has these doubts. The closed shell at a charge of +1 came out unstable beside a stable open one, from whose structure it wasn't started. So a lower form or spin of it may have been missed, and its energy and levels aren't settled. The hybrid ran only on its structures, so a level beside a charge of +1 isn't settled here either.", "As the Fermi level rises through the gap, the defect's charge seems to go from +3 to +2, then 0, then −1. (+3/+2) lies 1.13 eV above the valence-band top and 4.93 eV below the conduction-band bottom. (+2/0) isn't settled, and came out 1.55 eV above the valence-band top and 4.51 eV below the conduction-band bottom. It takes more than one electron at once (negative U), and there the charge +1 lies 0.64 eV higher. (0/−1) lies 2.42 eV above the valence-band top and 3.64 eV below the conduction-band bottom.", "Counting from the valence-band top, the study from r²SCAN's energies, in the same gap, has (+3/+2) at 1.17 eV; (+2/0) at 1.36 eV; (0/−1) at 2.49 eV. Not all of that study's levels are settled.", "At a charge of −1, it has 3 Al at 1.81 Å, where O had 3 Al at 1.80 Å. At a charge of 0, with one unpaired electron and 82% of the atoms' spin on one N, it has 3 Al at 1.87 Å, where O had 3 Al at 1.80 Å. At a charge of +2, with one unpaired electron and 93% of the atoms' spin on one N and one O, it has 1 O at 1.36 Å and 2 Al at 1.84 to 1.90 Å, where O had 3 Al at 1.80 Å (of which 1 Al is now 2.60 Å away), and lies 0.3 Å off the site, and one O atom has moved 1.5 Å towards the defect's site. At a charge of +3, it has 1 O at 1.25 Å and 2 Al at 1.92 to 2.00 Å, where O had 3 Al at 1.80 Å (of which 1 Al is now 2.78 Å away), and lies 0.4 Å off the site, and one O atom has moved 1.6 Å towards the defect's site.", "At a charge of +3, HSE06 leaves a force of 1.4 eV/Å, net of any in the perfect cell, on an atom, so that state might gain up to some tenths of an eV by relaxing.", "No charge more positive than +3 was calculated, though it may reach one, so a level may be missing. Only the nearest neighbours are listed, so longer bonds may be left out.", "In the study in r²SCAN, the last hole at a charge of +3 is bound hardly more deeply, if at all, than one that traps itself in the perfect crystal, which gains 1.15 eV with its self-interaction avoided. So it may belong or pass to the host, and that charge may not be stable. HSE06 often makes so wide a gap too narrow, by a few tenths of an eV or, in the widest, by over 2 eV, so levels may lie further from one edge or both than is given, and one just inside the true gap may be missed.", "The remaining notes are on the crystal's structure and ground state.", "Another structure of this formula, one built by analogy with a form of SrAl₄O₇, in space group C2/c, lies 21 meV per atom below the crystal."], "on_the_method": {"known_error": "Only two deep acceptors' levels were checked, which were 0.06 and 0.13 eV deeper than measured."}}, "run_times": {"this_property": ["Our DFT code, r²SCAN single point (24 atoms, 32 k-points): 23 s on 4 vCPUs (AMD EPYC).", "Our DFT code, HSE06 single point (24 atoms, 18 k-points): 61 s on 16 vCPUs (AMD EPYC).", "Our DFT code, r²SCAN single point with band energies (24 atoms, 64 k-points, bands at 4 k-points): 34 s on 4 vCPUs (AMD EPYC).", "Our DFT code, r²SCAN DFPT Γ-point phonons, permittivity and Born charges with their ground state (24 atoms, 32 k-points, further k-points of its own for the field's response): 64 s on 16 vCPUs (AMD EPYC).", "pydefect, finite-size charge corrections, 23 runs: 2 to 4 s each on 4 vCPUs, summing to 53 s.", "Its runs, timed or not, include those on the perfect crystal, and the semilocal search for the defect's structures."]}}